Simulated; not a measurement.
{"reaction": "[TaO(OH)₃(H₂O)₂] + HNO₂ ⇌ [Ta(NO₂)(OH)₄(H₂O)] + H₂O", "what": "Exchange of hydroxide, oxide or water for HNO₂, to give Ta(V) with 1 × nitrite, at a net charge of 0", "ligand": {"name": "nitrite", "as_a_neutral_molecule": "HNO₂", "SMILES_without_its_movable_protons,_and_with_its_donors_numbered": "[O-:1][N:3]=[O:2]"}, "about": "An equilibrium in water at 25 °C and infinite dilution, of the sort that decides what wet etches, cleans and polishes dissolve and keep in solution. A complex here has one central atom, and is given in its lowest form found, with whatever number of bound waters that has. Ions and ligands are crossed to fill series, so many of these species would really precipitate, polymerise or react further, or form too slowly to be seen, and none of that is considered.", "series": ["Exchange of hydroxide, oxide or water for HNO₂, to give M(V) with 1 × nitrite, at a net charge of 0", "Exchange of hydroxide, oxide or water for L, with a charge of 0, to give Ta(V) with 1 × L, at a net charge of 0", "Exchange of hydroxide, oxide or water for HNO₂, to give Ta(V) with n × nitrite, at a net charge of 0", "Exchange of hydroxide, oxide or water for HNO₂, to give Ta(V) with 1 × nitrite, at a net charge of q"], "method": {"solvent": "There are two models of the water, both inside a continuum. The fuller one gives each solute 12 explicit outer waters, beyond any that are bound to its centre. The other has no outer waters. The continuum has no hydrogen bonds, and hydrates small or highly charged ions too weakly, so without outer waters a reaction that neutralises charge is often too favourable by many powers of ten.", "structures": "The learned potential OrbMol-v2, with a cheap continuum and corrections from DFT, searched the number of bound waters, the donors, the protons' places, the shape and the conformation. The lowest forms were then relaxed in B3LYP-D4 by PySCF, in C-PCM water with SMD's radii, with def2-SVP on H to F, def2-TZVP on heavier atoms (less the main groups' f functions), and diffuse functions on N, chalcogens and halogens. They were ranked by their free energy in ωB97M-V, the main method, less 8 kJ/mol for each bound water, which is our estimate of its gain from outer waters. The lowest was given outer waters, as were any close second and any likely form with one or two more bound waters, which may last only among outer ones. The lowest of those was then taken, by that method and the potential's vibrations, or by DFT's own where those were in doubt. It's used in every method. The model with no outer waters uses the form from which that cluster was begun, which needn't be its own lowest. Except under its clusters, a species is described below as it is with no outer waters.", "outer_waters": "The learned potential searched about 250 arrangements of the outer waters on that form, and B3LYP-D4 relaxed the whole of the likeliest cluster in which the solute keeps its protons and ligands. Its vibrations are from one-sided differences of DFT's forces, less the potential's estimate of their anharmonic error. A solute X has the chemical potential of X(H₂O)₁₂, less that of (H₂O)₁₂ at a twelfth of the liquid's concentration. One minimum so stands for the liquid's many arrangements. Bound waters may come off as it relaxes, which leaves more than 12 outer ones, and those further ones are subtracted at water's own chemical potential. The solute's conformation isn't searched again among the waters, so it may keep an inner hydrogen bond that they would really open. A free ligand, or an ion with only water's ligands, usually has the mean of two or three independent searches. Any CCSD(T) value with outer waters is ωB97M-V's, plus what CCSD(T) changes in the reaction without them, in which each proton is for this counted as H₃O⁺ less H₂O. There is none if a species has another form among the waters.", "free_energies": "All methods share the terms for nuclear motion: a rigid rotor with B3LYP-D4's unscaled harmonic vibrations, from differences of its forces, with Grimme's free-rotor entropy for modes under about 100 cm⁻¹. Small imaginary wavenumbers, which waters' nearly free turns often give, count as real. The terms include the spin's multiplicity and the symmetry number, which for a complex and its clusters is that of its donors on the nearest ideal polyhedron, halved if it's chiral and its ligand isn't. A linear complex has the whole molecule's, if that is larger. Other forms, conformers and orbital degeneracy aren't counted. Solutes are at 1 mol/L, and water is the pure liquid.", "stand_ins": "So it searched again, with a closed-shell element standing in for the centre, for the outer waters of [TaO(OH)₃(H₂O)₂], and for the outer waters of [Ta(NO₂)(OH)₄(H₂O)]. DFT relaxed both results with the real element, and the second was taken if it was clearly lower or a new form.", "energies": "Final energies are single points by PySCF, in the def2-TZVPD basis with density fitting, in SMD's continuum of water at 25 °C, with SMD18's radii for Br and I and at least 2 Å for each metal. Elements past Kr have def2's scalar-relativistic core potentials, and there is no other relativity, no spin–orbit coupling and no counterpoise correction. The second continuum is C-PCM, with 1.2 times the van der Waals radii (1.32 Å for H, and at least 2.4 Å for metals) and no surface tensions. The values in a vacuum are on the same structures. There most ions with two or more negative charges don't bind their last electrons, which only the basis holds in. CCSD(T) is a composite estimate of its basis limit in a vacuum, with ωB97M-V's solvation energy added: Hartree–Fock in quadruple zeta, MP2's correlation extrapolated from triple and quadruple zeta (both by PySCF), and Psi4's DLPNO-CCSD(T) less its local MP2 in triple zeta, with its normal cut-offs, but for a tight one on pairs and looser ones on triples. The bases are jun-cc-pV(n+d)Z for H, B to F and Al to Cl, cc-pwCVnZ for the d block, and aug-cc-pwCVnZ less its highest diffuse shell for the heavier p block, with core potentials from Cu on. The d block's outer cores and the heavier p block's d shells are correlated, and other cores are frozen. On 14 small reactions of ours, the local approximation was 0.014 eV (0.6% of their mean size) from canonical CCSD(T) on average, and at most 0.04 eV (3%), and bound every complex a little too weakly. The local approximation can err more for a metal's oxo ions than for other species. On seven such reactions it was within 0.04 eV of canonical CCSD(T) for four, and off by 1.0, 2.2 and 2.3 powers of ten for the rest, the last being for HMnO₄'s pKa with no outer waters, which it puts at −2.0 against the canonical −4.3 (about 50% off).", "water": "With outer waters, a water molecule's chemical potential is the step from (H₂O)₁₂ to (H₂O)₁₃, by the means of about 16 searches of each. Without them, it's that of one molecule in the continuum, at 55.34 mol/L.", "properties": "Charges, spins and Wiberg's bond orders are of ωB97M-V's orbitals in SMD, in intrinsic atomic orbitals that are built on the free atoms' Hartree–Fock orbitals. The frontier levels are that calculation's too, where the lowest empty one is often a diffuse state, and the dipole is about the centre of mass.", "tests": "Of 464 species that were searched again with twice the starts, 13 came out over 14 kJ/mol lower with outer waters, which is 2.5 powers of ten in a constant, and 13 as much higher. The largest fall was 25 kJ/mol. Of 925 searches of outer waters on ions that had several, 1 ended over 25 kJ/mol above their middle one, or the lower of two. Such a stray is left out, but wouldn't be noticed in a complex with a ligand, which nearly always has only one. In 189 reactions with no outer waters, ωB97M-V/def2-QZVPPD was 2.9 kJ/mol from the main method on average (4.2% of their free energies' mean size). In 189 reactions with no outer waters, ωB97M-V by Psi4 was 0.9 kJ/mol from the main method on average (1.3% of their free energies' mean size).", "runs": "The runs below include those on rival forms, whose warnings needn't apply to the forms that are used."}, "results": [{"model": "with 12 outer waters", "equation": "[TaO(OH)₃(H₂O)₂] + HNO₂ ⇌ [Ta(NO₂)(OH)₄(H₂O)] + H₂O", "known_error": "We found too few measured constants of this sort to check it. As a rough guide, this is the check of our binding constants. Against 553 binding constants that were measured, or follow from measured constants, ωB97M-V's values with 12 outer waters were 2.5 powers of ten off on average (50% of their mean size), with a mean error of +1.8.", "scatter": "Independent searches of one solute's outer waters scatter by about 6 kJ/mol, which here is a standard deviation of about 1.4 in the value.", "log₁₀ K of exchange": {"ωB97M-V": 3.0, "PBE0-D3(BJ)": 3.1, "r²SCAN-D4": 3.2}}, {"model": "with no outer waters", "equation": "[TaO(OH)₃(H₂O)₂] + HNO₂ ⇌ [Ta(NO₂)(OH)₄(H₂O)] + H₂O", "known_error": "We found too few measured constants of this sort to check it. As a rough guide, this is the check of our binding constants. Against 553 binding constants that were measured, or follow from measured constants, ωB97M-V's values with no outer waters were 9.3 powers of ten off on average (185% of their mean size), with a mean error of +9.3.", "log₁₀ K of exchange": {"ωB97M-V": 4.4, "PBE0-D3(BJ)": 4.7, "r²SCAN-D4": 4.7, "LC-ωPBE-D3(BJ)": 5.0}, "in_another_continuum": {"ωB97M-V in C-PCM": 5.5}}], "free_energy's_parts_kJ_per_mol": {"ωB97M-V energy in a vacuum": -138.0, "ωB97M-V SMD solvation": 103.7, "B3LYP-D4 nuclear motion, with spin and symmetry": 9.4, "total with no outer waters": -24.9, "ωB97M-V change to the model with outer waters": 7.8, "total with 12 outer waters": -17.1}, "species": [{"species": "[TaO(OH)₃(H₂O)₂]", "spin": "singlet", "coordination_number": 6, "shape": "distorted octahedral", "opposite_each_other": ["H₂O and O", "H₂O and OH", "OH and OH"], "bonds_to_the_centre": [{"donor": "O", "B3LYP-D4_lengths_Å": [1.771], "ωB97M-V_bond_orders": [1.7]}, {"donor": "OH", "B3LYP-D4_lengths_Å": [1.96, 1.98, 1.981], "ωB97M-V_bond_orders": [0.83, 0.78, 0.77]}, {"donor": "H₂O", "B3LYP-D4_lengths_Å": [2.268, 2.445], "ωB97M-V_bond_orders": [0.3, 0.19]}], "ωB97M-V_charges_e": {"Ta": 1.89, "OH, on average": -0.46, "H₂O, on average": 0.16, "O": -0.81}, "most_positive_proton": {"on": "O", "ωB97M-V_charge_e": 0.441, "B3LYP-D4_bond_length_Å": 0.971}, "ωB97M-V_levels_eV": {"highest filled": -10.552, "lowest empty": 0.612}, "ωB97M-V_dipole_D": 18.75, "ωB97M-V_SMD_solvation_energy_kJ_per_mol": -246.6, "CCSD_T1_diagnostic": 0.0189, "B3LYP-D4_zero_point_energy_kJ_per_mol": 237.2, "symmetry_number": 1, "searched": {"relaxations by the learned potential": 264, "constitutions ranked by DFT": 14, "forms that DFT began to relax": 7}, "other_forms": [{"form": "[Ta(OH)₅(H₂O)]", "spin": "singlet", "shape": "octahedral", "donors": {"OH": 5, "H₂O": 1}, "free_energy_above_it_with_no_outer_waters_kJ_per_mol": {"ωB97M-V": -6.3, "PBE0-D3(BJ)": -4.6, "r²SCAN-D4": -7.1, "LC-ωPBE-D3(BJ)": -8.1}}, {"form": "[Ta(OH)₅]", "spin": "singlet", "shape": "trigonal bipyramidal", "donors": {"OH": 5}, "free_energy_above_it_with_no_outer_waters_kJ_per_mol": {"ωB97M-V": 4.1, "PBE0-D3(BJ)": -0.4, "r²SCAN-D4": 3.8, "LC-ωPBE-D3(BJ)": -0.5}}], "forms_compared_with_outer_waters": {"about": "Each is from its own search, and as DFT left it. Their free energies are by ωB97M-V and the learned potential's vibrations, and are unsure by about 10 kJ/mol. ", "forms": [{"form": "[TaO(OH)₃(H₂O)₂]", "spin": "singlet", "shape": "octahedral", "donors": {"OH": 3, "H₂O": 2, "O": 1}, "free_energy_kJ_per_mol": 0}, {"form": "[Ta(OH)₅(H₂O)]", "spin": "singlet", "shape": "octahedral", "donors": {"OH": 5, "H₂O": 1}, "free_energy_kJ_per_mol": 1}]}, "its_clusters_with_outer_waters": [{"hydrogen_bonds_given_to_the_outer_waters": 6, "hydrogen_bonds_taken_from_them": 4, "ωB97M-V_charge_on_them_e": 0.1, "B3LYP-D4_bonds_to_the_centre_Å": {"O": [1.796], "OH": [1.96, 1.962, 2.007], "H₂O": [2.196, 2.381]}, "ωB97M-V_chemical_potential_less_that_with_no_outer_waters_kJ_per_mol": -24.8}, {"hydrogen_bonds_given_to_the_outer_waters": 7, "hydrogen_bonds_taken_from_them": 6, "ωB97M-V_charge_on_them_e": 0.1, "B3LYP-D4_bonds_to_the_centre_Å": {"O": [1.787], "OH": [1.928, 1.988, 2.009], "H₂O": [2.242, 2.423]}, "ωB97M-V_chemical_potential_less_that_with_no_outer_waters_kJ_per_mol": -14.5}]}, {"species": "HNO₂", "spin": "singlet", "the_ligands'_movable_protons_are_on": {"O": 1}, "most_positive_proton": {"on": "O", "ωB97M-V_charge_e": 0.441, "B3LYP-D4_bond_length_Å": 0.979}, "ωB97M-V_most_negative_donor's_charge_e": -0.44, "ωB97M-V_levels_eV": {"highest filled": -10.624, "lowest empty": 0.351}, "ωB97M-V_dipole_D": 3.28, "ωB97M-V_SMD_solvation_energy_kJ_per_mol": -12.7, "CCSD_T1_diagnostic": 0.0198, "B3LYP-D4_zero_point_energy_kJ_per_mol": 52.6, "symmetry_number": 1, "searched": {"relaxations by the learned potential": 132, "constitutions ranked by DFT": 2, "forms that DFT began to relax": 3}, "its_clusters_with_outer_waters": [{"hydrogen_bonds_given_to_the_outer_waters": 1, "hydrogen_bonds_taken_from_them": 2, "ωB97M-V_charge_on_them_e": 0.11, "ωB97M-V_chemical_potential_less_that_with_no_outer_waters_kJ_per_mol": 16.2}, {"hydrogen_bonds_given_to_the_outer_waters": 1, "hydrogen_bonds_taken_from_them": 1, "ωB97M-V_charge_on_them_e": 0.12, "ωB97M-V_chemical_potential_less_that_with_no_outer_waters_kJ_per_mol": 8.2}, {"hydrogen_bonds_given_to_the_outer_waters": 1, "hydrogen_bonds_taken_from_them": 1, "ωB97M-V_charge_on_them_e": 0.12, "ωB97M-V_chemical_potential_less_that_with_no_outer_waters_kJ_per_mol": 6.4}]}, {"species": "[Ta(NO₂)(OH)₄(H₂O)]", "spin": "singlet", "coordination_number": 6, "shape": "distorted octahedral", "opposite_each_other": ["H₂O and OH", "O of NO₂ and OH", "OH and OH"], "bonds_to_the_centre": [{"donor": "O of NO₂", "B3LYP-D4_lengths_Å": [2.189], "ωB97M-V_bond_orders": [0.41]}, {"donor": "OH", "B3LYP-D4_lengths_Å": [1.912, 1.918, 1.933, 1.935], "ωB97M-V_bond_orders": [0.98, 0.94, 0.91, 0.9]}, {"donor": "H₂O", "B3LYP-D4_lengths_Å": [2.288], "ωB97M-V_bond_orders": [0.29]}], "ωB97M-V_charges_e": {"Ta": 2.0, "NO₂": -0.68, "OH, on average": -0.38, "H₂O": 0.19}, "most_positive_proton": {"on": "O", "ωB97M-V_charge_e": 0.443, "B3LYP-D4_bond_length_Å": 0.972}, "ωB97M-V_levels_eV": {"highest filled": -9.825, "lowest empty": 0.567}, "ωB97M-V_dipole_D": 7.81, "ωB97M-V_SMD_solvation_energy_kJ_per_mol": -124.8, "CCSD_T1_diagnostic": 0.0194, "B3LYP-D4_zero_point_energy_kJ_per_mol": 224.2, "symmetry_number": 1, "searched": {"relaxations by the learned potential": 176, "constitutions ranked by DFT": 32, "forms that DFT began to relax": 9}, "other_forms": [{"form": "[Ta(NO₂)(OH)₄(H₂O)]", "spin": "singlet", "shape": "pentagonal bipyramidal", "donors": {"O of NO₂": 2, "H₂O": 1, "OH": 4}, "free_energy_above_it_with_no_outer_waters_kJ_per_mol": {"ωB97M-V": 3.3, "PBE0-D3(BJ)": 9.3, "r²SCAN-D4": 2.9, "LC-ωPBE-D3(BJ)": 5.6}}, {"form": "[Ta(NO₂)(OH)₄]", "spin": "singlet", "shape": "octahedral", "donors": {"O of NO₂": 2, "OH": 4}, "free_energy_above_it_with_no_outer_waters_kJ_per_mol": {"ωB97M-V": 10.5, "PBE0-D3(BJ)": 9.6, "r²SCAN-D4": 10.6, "LC-ωPBE-D3(BJ)": 8.6}}], "B3LYP-D4_harmonic_wavenumbers_cm⁻¹": "58 94 107 112 132 151 160 180 184 203 215 225 245 251 288 306 318 323 381 432 449 499 514 581 610 629 647 685 713 862 1097 1567 1573 3718 3740 3790 3811 3815 3819", "B3LYP-D4_atoms_Å": "Ta 0.000 0.000 0.000; O 3.457 -2.340 -0.441; N 2.394 -1.829 -0.725; O 1.930 -1.019 0.177; O 0.899 1.106 1.308; O -1.443 1.192 -0.422; O 1.209 1.294 -1.449; O -0.147 -1.147 -1.550; O -0.946 -1.145 1.204; H 1.833 1.102 1.563; H -1.435 1.938 -1.041; H 1.507 0.872 -2.273; H 1.975 1.772 -1.091; H 0.590 -1.682 -1.893; H -0.988 -1.002 2.163", "forms_compared_with_outer_waters": {"about": "Each is from its own search, and as DFT left it. Their free energies are by ωB97M-V and the learned potential's vibrations, and are unsure by about 10 kJ/mol. ", "forms": [{"form": "[Ta(NO₂)(OH)₄(H₂O)]", "spin": "singlet", "shape": "octahedral", "donors": {"O of NO₂": 1, "OH": 4, "H₂O": 1}, "free_energy_kJ_per_mol": 0}, {"form": "[Ta(NO₂)(OH)₄(H₂O)]", "spin": "singlet", "shape": "pentagonal bipyramidal", "donors": {"O of NO₂": 2, "H₂O": 1, "OH": 4}, "free_energy_kJ_per_mol": 20}]}, "its_clusters_with_outer_waters": [{"hydrogen_bonds_given_to_the_outer_waters": 6, "hydrogen_bonds_taken_from_them": 4, "ωB97M-V_charge_on_them_e": 0.26, "B3LYP-D4_bonds_to_the_centre_Å": {"O of NO₂": [2.248], "OH": [1.899, 1.9, 1.916, 1.977], "H₂O": [2.224]}, "ωB97M-V_chemical_potential_less_that_with_no_outer_waters_kJ_per_mol": -10.7}], "the_first_cluster's_B3LYP-D4_atoms_Å": "Ta 0.000 0.000 0.000; O 3.589 -2.310 0.369; N 2.656 -1.772 -0.200; O 1.788 -1.233 0.582; O 0.940 1.166 1.290; O -1.303 1.287 -0.504; O 1.485 0.942 -1.361; O -0.182 -1.209 -1.475; O -1.023 -0.971 1.273; H 1.912 1.117 1.437; H -1.196 2.224 -0.832; H 1.192 1.123 -2.291; H 2.060 1.697 -1.073; H 0.471 -1.617 -2.101; H -0.938 -0.921 2.272; O 2.974 0.978 4.211; H 3.681 1.137 4.854; H 3.345 1.219 3.333; O 2.018 -1.564 3.460; H 2.026 -1.487 2.483; H 2.427 -0.728 3.776; O 0.420 4.617 3.449; H 0.391 3.663 3.709; H 1.186 4.982 3.917; O 0.859 3.877 0.817; H 0.743 4.296 1.702; H 0.794 2.908 1.002; O 2.462 -0.440 -4.901; H 1.870 0.292 -4.616; H 3.360 -0.084 -4.814; O 3.059 2.985 -0.490; H 3.551 3.552 -1.102; H 2.386 3.555 -0.045; O -0.601 -0.844 3.896; H -0.460 0.115 4.047; H 0.324 -1.191 3.825; O -0.941 3.834 -1.210; H -0.279 4.000 -0.490; H -0.444 3.922 -2.037; O 3.715 1.295 1.567; H 3.693 1.942 0.823; H 4.126 0.494 1.207; O 0.336 1.878 3.876; H 1.231 1.649 4.211; H 0.416 1.653 2.918; O 0.667 1.437 -3.884; H -0.260 1.185 -4.024; H 0.721 2.367 -4.158; O 1.808 -2.283 -2.953; H 2.107 -1.637 -3.638; H 2.348 -2.095 -2.159"}], "run_times": ["a search by a learned potential (OrbMol-v2, with a cheap continuum), with single points by B3LYP-D4 in C-PCM water in PySCF, 3 runs (3 to 14 atoms): 18 to 81 s each on 8 vCPUs (AMD EPYC, Intel Xeon).", "relaxation of the likeliest forms by B3LYP-D4 in C-PCM water, in PySCF, 2 runs (14 to 18 atoms): 378 to 387 s each on 8 vCPUs (AMD EPYC).", "a search by a learned potential (OrbMol-v2, with a cheap continuum), with single points and forces by B3LYP-D4 in C-PCM water in PySCF, 2 runs (18 to 20 atoms): 181 to 654 s each on 8 vCPUs (AMD EPYC).", "relaxation of the likeliest forms by B3LYP-D4 in C-PCM water, in PySCF, 3 runs (3 to 11 atoms): 17 to 90 s each on 4 vCPUs (AMD EPYC, Intel Xeon).", "vibrations by B3LYP-D4 in C-PCM water, in PySCF, 3 runs (3 to 11 atoms): 5 to 230 s each on 4 vCPUs (AMD EPYC, Intel Xeon).", "def2-TZVPD single points in PySCF, in four functionals in SMD water, and in ωB97M-V also in C-PCM and a vacuum, 13 runs (3 to 15 atoms): 11 to 359 s each on 4 vCPUs (AMD EPYC, Intel Xeon).", "vibrations by B3LYP-D4 in C-PCM water, in PySCF, 5 runs (12 to 15 atoms): 126 to 236 s each on 16 vCPUs (AMD EPYC).", "a search for forms with more bound waters by a learned potential (OrbMol-v2, with a cheap continuum), with single points by B3LYP-D4 in C-PCM water in PySCF, 2 runs (17 to 18 atoms): 41 to 56 s each on 8 vCPUs (AMD EPYC).", "a search of outer waters by a learned potential (OrbMol-v2, with a cheap continuum), 9 runs (40 to 51 atoms): 380 to 1,056 s each on 32 vCPUs (AMD EPYC, Intel Xeon).", "relaxation with outer waters by B3LYP-D4 in C-PCM water, in PySCF, 15 runs (40 to 51 atoms): 351 to 1,242 s each on 16 vCPUs (AMD EPYC, Intel Xeon).", "a search of outer waters by a learned potential (OrbMol-v2, with a cheap continuum), with a closed-shell stand-in for the centre, 6 runs (50 to 51 atoms): 758 to 2,062 s each on 32 vCPUs (AMD EPYC, Intel Xeon).", "def2-TZVPD single points in PySCF, in three functionals in SMD water, 6 runs (50 to 51 atoms): 920 to 1,548 s each on 16 vCPUs (AMD EPYC).", "vibrations with outer waters by B3LYP-D4 in C-PCM water, in PySCF, 9 runs (40 to 51 atoms): 745 to 2,136 s each on 32 vCPUs (AMD EPYC, Intel Xeon).", "def2-TZVPD single points in PySCF, in three functionals in SMD water, 3 runs (40 atoms): 802 to 1,030 s each on 8 vCPUs (AMD EPYC, Intel Xeon)."]}